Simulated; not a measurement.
{"formula": "BiScS2", "space_group": "P2/c", "property": "relaxed structure and formation energy", "method": {"name": "r²SCAN+rVV10", "program": "our DFT code", "known_error": "On compounds with a large volume per atom in our tests, it missed measured formation enthalpies by 0.06 eV per atom and volumes by 1.7% on average. Its competing phases and elements may have used one too. Put on one zero, their energies agreed within 0.13 meV per atom in nine of ten, but about one magnetic run in fifty ended in another state."}, "notes": ["DFT took every step of the relaxation. No distortion of lower symmetry was looked for, except any that an order of spins or orbitals brings, so the crystal may be unstable against one.", "The values with spin–orbit coupling rest on a further run, with no atom moved. All the others leave it out. In our tests on six compounds, our DFT code and VASP differed by 0.01 eV per atom on average in the coupling's effect on the formation energy.", "The hull is built from a list of measured and predicted phases of these elements, in the same method. Most of those were relaxed by a learned potential and then loosely by DFT, which in a few left the potential's cell as it was.", "In our tests the cohesive energies of 22 transition metals missed by 0.4 eV per atom on average, and a compound carries its elements' errors in proportion.", "Without spin–orbit coupling, which lowers free atoms of Tl, Pb, Bi and Po, the cohesive energy is too high.", "The states at the Fermi level are averaged over about 0.1 eV.", "Our list of phases has no other structure of this formula, so none was compared."], "values": {"formation_energy_eV_per_atom": -1.438, "energy_above_hull_meV_per_atom": 41, "cohesive_energy_eV_per_atom": 4.67, "band_gap_eV": 0.0, "states_at_fermi_level_per_eV_per_atom": 0.13, "unenhanced_sommerfeld_coefficient_mJ_per_K2_per_mol_of_atoms": 0.3, "density_g_per_cm3": 5.41, "volume_Å3_per_atom": 24.41, "magnetic_order": "none", "formation_energy_with_spin_orbit_eV_per_atom": -1.42, "band_gap_with_spin_orbit_eV": 0.0, "states_at_fermi_level_with_spin_orbit_per_eV_per_atom": 0.15, "dimensions_of_bonding": 3, "is_polar": false, "nearest_neighbours_Å": {"Sc–S": 2.55, "Bi–S": 2.77}, "neighbours": {"Bi": "2 S at 2.77 Å (170° apart)", "Sc": "6 S (2 at 2.55 and 4 at 2.56 Å) and 6 Sc (4 at 3.66 and 2 at 3.68 Å) [ScS₆ octahedron]", "S": "3 Sc (1 at 2.55 and 2 at 2.56 Å) and 1 Bi at 2.77 Å"}, "shortest_distances_of_other_pairs_Å": {"Bi–Bi": 3.44}, "lowest_mixture_of_other_formulas": [{"formula": "Sc2S3", "space_group": "Fddd", "share_of_atoms": 0.625, "formation_energy_eV_per_atom": -2.215, "structure_is_from": "the Materials Project"}, {"formula": "Bi2S3", "space_group": "Pnma", "share_of_atoms": 0.208, "formation_energy_eV_per_atom": -0.454, "structure_is_from": "the Materials Project"}, {"formula": "Bi", "share_of_atoms": 0.167}], "energy_above_that_mixture_meV_per_atom": 41}, "structure": {"cell": {"a": 8.655, "b": 3.657, "c": 6.367, "beta": 104.25}, "sites": [["Bi", "2e", 0, 0.1797, 0.25], ["Sc", "2f", 0.5, 0.7474, 0.25], ["S", "4g", 0.3295, 0.2452, 0.3602]], "relaxed_in": "r²SCAN+rVV10", "before_relaxation": {"source": "a calculated one from the Alexandria database", "space_group": "P-1", "cell": {"a": 3.727, "b": 6.407, "c": 8.708, "alpha": 104.37, "beta": 90.06, "gamma": 90.16}, "sites": [["Bi", "2i", 0.2144, 0.2749, 0.4986], ["Sc", "2i", 0.2518, 0.7512, 0.0045], ["S", "2i", 0.2473, 0.1449, 0.1669], ["S", "2i", 0.2466, 0.3628, 0.8292]]}}, "notes_on_the_results": {"notes": ["The crystal's relaxation began in space group P-1 with 8 atoms in the primitive cell, and ended within 0.03 Å of the higher symmetry of space group P2/c.", "Through its 6 S, Sc shares edges with 6 Sc. That count leaves out Bi.", "The formation energy is relative to rhombohedral Bi, hcp Sc (ferromagnetic in r²SCAN+rVV10, unlike the real metal; the moments lower that metal by about 40 meV per Sc atom) and orthorhombic S₈.", "No lower state came from starting with parallel spins."]}, "run_times": {"relaxation_and_ground_state": ["The learned potential PET-MAD, first guess at the structure, which DFT may not use (8 atoms): 14 s on 4 vCPUs (Intel Xeon).", "Our DFT code, r²SCAN+rVV10 single point, 2 runs (8 atoms, 48 k-points, spin-polarised): 13 to 14 s each on 4 vCPUs (AMD EPYC).", "Our DFT code, r²SCAN+rVV10 single point, 6 runs (8 atoms, 168 k-points, light settings): from 6 s to 10 s (spin-polarised) on 16 vCPUs (AMD EPYC), summing to 50 s.", "Our DFT code, r²SCAN+rVV10 relaxation, 6 runs (8 atoms): from 10 s (84 k-points, 6 steps) to 46 s (480 k-points, 7 steps) on 16 vCPUs (AMD EPYC), summing to 2.8 min.", "Our DFT code, r²SCAN+rVV10 single point with band energies (8 atoms, 216 k-points, bands at 616 k-points): 17 s on 16 vCPUs (AMD EPYC).", "Our DFT code, r²SCAN+rVV10 single point with density of states (8 atoms, 96 k-points, 768-point k-mesh for the density of states): 8 s on 16 vCPUs (AMD EPYC).", "Our DFT code, r²SCAN+rVV10+SOC single point with density of states (8 atoms, 96 k-points, 768-point k-mesh for the density of states): 43 s on 16 vCPUs (AMD EPYC).", "Together these used 78 vCPU-minutes."]}}